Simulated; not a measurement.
{"formula": "C13H11NOS", "space_group": "P2_1", "property": "refractive index and optical absorption", "method": {"name": "r²SCAN+rVV10 by independent particles, moved to HSE06's gap, without excitons, local fields, phonons or spin–orbit coupling", "program": "dft", "known_error": "In our tests on three crystals of molecules or rare-gas atoms the refractive index was 6 to 9% too high, partly because their relaxed cells are denser than the measured ones."}, "notes": ["Local fields, which are strong in a molecule or a molecular ion, would lower the index most along its bonds, and can halve the birefringence, though they hardly changed a carbonate's.", "The onsets rest on HSE06's gap, which is too narrow in such crystals, and leave out excitons, which lower a real edge and so take back much of that error, or reverse it. In our two tests, that gap lay 0.3 and 0.4 eV above the measured edge of absorption.", "Coordinates of k are in the reciprocal axes of the conventional cell.", "The remaining notes are on the crystal's structure and ground state.", "In a crystal of molecules, the gap in r²SCAN+rVV10 was typically 35 to 45% narrower than by G₀W₀ in our tests."], "values": {"refractive_index_at_long_wavelengths": 1.83, "electronic_permittivity": 3.34, "refractive_index_at_589_nm": 1.88, "refractive_index_at_589_nm_by_polarisation": {"at 41° from c": 1.78, "along b": 1.9, "at 35° from a": 1.95}, "birefringence_at_long_wavelengths": 0.151, "birefringence_at_589_nm": 0.172, "abbe_number": 23, "onset_of_direct_absorption_at_1_per_μm_eV": 4.48, "onset_above_band_gap_eV": 0.05, "onset_of_direct_absorption_at_10_per_μm_eV": 4.71, "direct_absorption_at_589_nm_per_μm": 0, "efficiency_of_an_ideal_solar_cell_0.5_μm_thick_by_direct_absorption_percent": 0.0}, "structure": {"cell": {"a": 5.668, "b": 8.423, "c": 10.851, "beta": 96.18}, "sites": [["C", "2a", 0.0076, 0, 0.163], ["C", "2a", 0.0555, 0.7734, 0.7031], ["C", "2a", 0.0941, 0.8687, 0.0861], ["C", "2a", 0.1305, 0.2689, 0.2224], ["C", "2a", 0.1484, 0.7095, 0.153], ["C", "2a", 0.1776, 0.5072, 0.7644], ["C", "2a", 0.1576, 0.1307, 0.1563], ["C", "2a", 0.2082, 0.6452, 0.6966], ["C", "2a", 0.3123, 0.9428, 0.0372], ["C", "2a", 0.3275, 0.1655, 0.602], ["C", "2a", 0.3322, 0.718, 0.2628], ["C", "2a", 0.4263, 0.2845, 0.5389], ["C", "2a", 0.4655, 0.1274, 0.7153], ["H", "2a", 0.0339, 0.345, 0.9949], ["H", "2a", -0.0197, 0.6634, 0.1798], ["H", "2a", 0.0799, 0.8786, 0.6484], ["H", "2a", 0.1595, 0.1111, 0.5688], ["H", "2a", 0.2105, 0.625, 0.0869], ["H", "2a", 0.2508, 0.3681, 0.2173], ["H", "2a", 0.295, 0.4067, 0.7586], ["H", "2a", 0.3512, 0.6515, 0.638], ["H", "2a", 0.3587, 0.3389, 0.4522], ["H", "2a", 0.4188, 0.0376, 0.7801], ["H", "2a", 0.457, 0.1746, 0.0578], ["O", "2a", 0.4486, 0.8785, 0.9718], ["N", "2a", 0.33, 0.0951, 0.078], ["S", "2a", 0.3135, 0.85, 0.3836]], "relaxed_in": "r²SCAN+rVV10", "starting_structure": "a measured one from the Crystallography Open Database"}, "ground_state": {"method": "r²SCAN+rVV10", "program": "dft", "energy_above_hull_meV_per_atom": 172, "magnetic_order": "none"}, "notes_on_the_results": {"notes": ["Every transition is moved up by 0.80 eV, which makes the least direct gap 4.45 eV, as in HSE06. That is also its band gap, to within 0.02 eV.", "The transition across r²SCAN+rVV10's least direct gap, at the zone-boundary point k = (0.5, 0, 0), is weak: its Kane energy 2|p|²/m is 0.03 eV, as a mean over polarisations. The first transition at that point whose mean Kane energy is 1 eV or more lies 0.88 eV higher.", "Some polarisation reaches 1 per μm at 4.45 eV, and at 4.68 eV all of them do, a spread of 0.22 eV. The first polarisation lies along b and the last at 32° from c, 90° apart.", "Up to 11 eV, the mean ε₂, smoothed by 0.1 eV, has peaks of 4.5 at 5.1 eV, 4.3 at 5.7 eV and 2.1 at 7.3 eV."]}, "run_times": {"this_property": ["HSE06 single point with band energies (54 atoms, 18 k-points, bands at 7 k-points): 26 s on 16 vCPUs (AMD EPYC).", "r²SCAN+rVV10 single point with independent-particle optics (54 atoms, 32 k-points, 207 bands, k·p interpolation between the k-points): 72 s on 16 vCPUs (Intel Xeon).", "r²SCAN+rVV10 single point with independent-particle optics (54 atoms, 32 k-points, 1 k-point for the optics, 81 empty bands): 40 s on 16 vCPUs (Intel Xeon).", "Together these used 37 vCPU-minutes."]}}